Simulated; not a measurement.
{"formula": "WMnB", "space_group": "Pnma", "property": "relaxed structure and formation energy", "method": {"name": "r²SCAN", "program": "our DFT code", "known_error": "On magnetic metals in our tests, it missed measured formation enthalpies by 0.08 eV per atom and volumes by 2% on average. Its competing phases and elements may have used any of our builds. Put on one zero, their energies agreed within 0.13 meV per atom in nine of ten, but about one magnetic run in fifty ended in another state."}, "notes": ["A learned potential took the relaxation's first steps, and DFT finished it. No distortion of lower symmetry was looked for, except any that an order of spins or orbitals brings, so the crystal may be unstable against one.", "The values with spin–orbit coupling rest on a further run, with no atom moved and the spins started along c. All the others leave it out. In our tests on six compounds, our DFT code and VASP differed by 0.01 eV per atom on average in the coupling's effect on the formation energy.", "The hull is built from a list of measured and predicted phases of these elements, in the same method. Most of those were relaxed by a learned potential and then loosely by DFT, which in a few left the potential's cell as it was.", "In our tests the cohesive energies of 22 transition metals missed by 0.4 eV per atom on average, and a compound carries its elements' errors in proportion.", "The states at the Fermi level are averaged over about 0.1 eV.", "The formation energy is relative to bcc W, antiferromagnetic δ-Mn (lower in r²SCAN than its usual form) and α-rhombohedral B.", "r²SCAN can give a metal moments that are too large, or that the real one lacks, and can choose the wrong order."], "caution": "Some of these results are doubtful; see the notes after them.", "values": {"formation_energy_eV_per_atom": -0.355, "energy_above_hull_meV_per_atom": 4, "cohesive_energy_eV_per_atom": 6.15, "band_gap_eV": 0.0, "states_at_fermi_level_per_eV_per_atom": 0.3, "unenhanced_sommerfeld_coefficient_mJ_per_K2_per_mol_of_atoms": 0.71, "density_g_per_cm3": 12.99, "volume_Å3_per_atom": 10.63, "magnetic_order": "ferromagnetic", "kind_of_order_is_decided_in_this_method": true, "net_moment_μB_per_formula_unit": 1.91, "formation_energy_with_spin_orbit_eV_per_atom": -0.343, "band_gap_with_spin_orbit_eV": 0.0, "states_at_fermi_level_with_spin_orbit_per_eV_per_atom": 0.32, "dimensions_of_bonding": 3, "is_polar": false, "nearest_neighbours_Å": {"Mn–B": 2.14, "W–B": 2.35}, "neighbours": {"W": "5 B (2 at 2.35, 2 at 2.38 and 1 at 2.53 Å), 6 Mn at 2.60 to 2.78 Å and 6 W (2 at 2.89, 2 at 3.10 and 2 at 3.16 Å)", "Mn": "4 B (2 at 2.14, 1 at 2.24 and 1 at 2.26 Å), 2 Mn at 2.42 Å and 6 W at 2.60 to 2.78 Å [MnB₄ tetrahedron, angles 95 to 121°]", "B": "4 Mn (2 at 2.14, 1 at 2.24 and 1 at 2.26 Å) and 5 W (2 at 2.35, 2 at 2.38 and 1 at 2.53 Å)"}, "lowest_mixture_of_other_formulas": [{"formula": "W2MnB2", "space_group": "P4/mbm", "share_of_atoms": 0.833, "formation_energy_eV_per_atom": -0.431, "structure_is_from": "the Materials Project"}, {"formula": "Mn", "share_of_atoms": 0.167}], "energy_above_that_mixture_meV_per_atom": 4}, "structure": {"cell": {"a": 5.826, "b": 3.157, "c": 6.937}, "sites": [["W", "4c", 0.0313, 0.25, 0.1727], ["Mn", "4c", 0.1418, 0.25, 0.5582], ["B", "4c", 0.2646, 0.25, 0.8648]], "relaxed_in": "r²SCAN", "before_relaxation": {"source": "a calculated one from the Alexandria database", "space_group": "Pnma", "cell": {"a": 5.983, "b": 3.043, "c": 6.966}, "sites": [["W", "4c", 0.0257, 0.25, 0.1715], ["Mn", "4c", 0.1445, 0.25, 0.5592], ["B", "4c", 0.2676, 0.25, 0.8606]]}}, "notes_on_the_results": {"notes": ["Learned potentials relaxed some other structures of this formula and put them higher, and DFT didn't calculate them, so one may still be lower. The nearest is in space group P-62m, and is estimated to lie about 20 meV per atom higher.", "The relaxed crystal is itself among the listed phases, one built by analogy with a form of WFeB."]}, "run_times": {"relaxation_and_ground_state": ["The learned potential PET-OMat, first guess at the structure, which DFT may not use (12 atoms): 9 s on 4 vCPUs (Intel Xeon).", "Our DFT code, r²SCAN single point, 2 runs (12 atoms): 9 s (72 k-points, spin-polarised) and 12 s (360 k-points, light settings) on 4 vCPUs (AMD EPYC).", "Our DFT code, r²SCAN single point, 27 runs (spin-polarised): from 7 s (12 atoms, 400 k-points, light settings) to 45 s (24 atoms, 240 k-points, light settings) on 16 vCPUs (AMD EPYC), summing to 7.3 min.", "Our DFT code, r²SCAN relaxation, 5 runs (spin-polarised): from 12 s (12 atoms, 288 k-points, 6 steps) to 27 s (24 atoms, 160 k-points, 6 steps) on 16 vCPUs (AMD EPYC), summing to 1.7 min.", "Our DFT code, r²SCAN single point with band energies (12 atoms, 660 k-points, bands at 292 k-points, spin-polarised): 25 s on 16 vCPUs (AMD EPYC).", "Our DFT code, r²SCAN single point with density of states (12 atoms, 180 k-points, 1,440-point k-mesh for the density of states, spin-polarised): 14 s on 16 vCPUs (AMD EPYC).", "Our DFT code, r²SCAN+SOC single point with density of states (12 atoms, 180 k-points, 1,440-point k-mesh for the density of states): 53 s on 16 vCPUs (AMD EPYC).", "Together these used 2.8 vCPU-hours."]}}